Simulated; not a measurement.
{"formula": "Sc2Ni2Zn3", "space_group": "C2/m", "property": "orbital make-up of the electronic states", "method": {"name": "r²SCAN, with Löwdin's projections of the states", "program": "our DFT code", "known_error": "In our tests on 61 crystals, our DFT code and VASP agreed within 0.05 eV on a centre and 1 point on a share nine times in ten, but another choice of orbitals often changes a share by 10 to 60% of itself, and typically moves a centre by 0.1 eV, or by 0.3 for an early metal's d and 0.7 for a metal's p."}, "notes": ["Our DFT code projects the states on free atoms' orbitals, made orthogonal by Löwdin's method, and our own script averages over energy, so counts and shares are approximate.", "A shell's centre is the mean energy of the middle 80% of its filled states, over all its element's atoms, and its marks are the means around their 10% and 90% points. Its count includes its share of the bonds, so a formally empty shell has one too.", "In our tests against measurement (in arXiv:1505.05245 and arXiv:2007.11150), r²SCAN put the d states of Zn and Cd 1.6 to 3.2 eV too high.", "Energies are from the Fermi level, and states are counted down to −12 eV, or −17 for Sc 3d and Zn 3d. A shell may have gaps between its marks, so its centre is a mean and needn't be a level. Weight in a distant band can pull a mark far out, and the centre too.", "Densities of states are of both spins, and are converged to about 5%, except beside narrow peaks and in dips. Those at the Fermi level are averaged over about 0.1 eV, so beside a steep edge they take in its tail.", "The rest of the states lies in shells that aren't named, such as most elements' outer s, or in no orbital, as between the atoms. Most metals' empty p shells aren't projected on, so their neighbours' counts and shares take in part of that weight.", "The d shell of Sc is wide enough to take in part of the neighbours' states, so its weight in the filled states and at the Fermi level can be too high."], "caution": "The crystal's structure or ground state is in some doubt; see the notes after the results.", "values": {"filled_shells": {"Sc 3d": {"electrons_per_atom": 2.1, "centre_eV": -1.91, "lower_mark_eV": -5.2, "upper_mark_eV": -0.2}, "Ni 3d": {"electrons_per_atom": 9.0, "centre_eV": -1.87, "lower_mark_eV": -2.9, "upper_mark_eV": -1.0}, "Zn 3d": {"electrons_per_atom": 9.9, "centre_eV": -7.48, "lower_mark_eV": -7.9, "upper_mark_eV": -7.1}}, "states_at_the_fermi_level_per_eV_per_atom": 0.52, "mean_states_per_eV_per_atom_in_ranges_from_the_fermi_level": {"−1.5 to 0 eV": 0.87, "−0.3 to 0 eV": 0.54, "0 to 0.3 eV": 0.52, "0 to 1.5 eV": 0.62}, "shares_at_the_fermi_level_percent": {"Sc 3d": 46, "Ni 3d": 20, "Zn 3d": 1, "the rest": 33}, "states_at_the_fermi_level_per_eV_per_atom_of_its_element": {"Sc 3d": 0.84, "Ni 3d": 0.37, "Zn 3d": 0.01}}, "structure": {"cell": {"a": 9.282, "b": 3.961, "c": 6.112, "beta": 108.06}, "sites": [["Sc", "4i", 0.3698, 0, 0.2677], ["Ni", "4i", 0.1223, 0, 0.4357], ["Zn", "2a", 0, 0, 0], ["Zn", "4i", 0.3449, 0, 0.7787]], "relaxed_in": "r²SCAN", "starting_structure": "a calculated one from the Alexandria database"}, "ground_state": {"method": "r²SCAN", "program": "our DFT code", "energy_above_hull_meV_per_atom": 74, "magnetic_order": "none"}, "notes_on_the_results": {"notes": ["Within 1.5 eV of the Fermi level the density of states, per eV and atom and averaged over about 0.1 eV, is highest (1.69) at −1.20 eV. It stays above half of that from −2.73 to −0.93 eV, which reaches beyond those 1.5 eV. Within 1.5 eV of the Fermi level it is lowest (0.50) at +0.10 eV.", "The remaining notes are on the crystal's structure and ground state.", "The crystal lies 74 meV per atom above another structure of this formula, one built by analogy with a form of Ca₂Ni₂Zn₃, in space group C2/m too but with its atoms arranged differently."]}, "run_times": {"this_property": ["Our DFT code, r²SCAN single point with density of states (7 atoms, 600 k-points, 3,888-point k-mesh for the density of states): 29 s on 16 vCPUs (Intel Xeon)."]}}